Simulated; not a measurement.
{"formula": "C12H12BiBr3N2", "space_group": "P-1", "property": "band gap", "method": {"name": "HSE06, without phonons or spin–orbit coupling, but for the values that name the coupling", "program": "dft", "known_error": "In our tests on 56 compounds of Tl, Pb or Bi, HSE06 without spin–orbit coupling missed the measured gap by 0.5 eV on average, and was usually too wide."}, "notes": ["The change that spin–orbit coupling makes to the gap is from HSE06 made self-consistent with it.", "In our tests on 16 gaps under 4 eV, HSE06 with the coupling was 0.2 eV narrower than measured on average, and it can be 1 eV narrower in an ionic crystal.", "Coordinates of k are in the reciprocal axes of the conventional cell."], "values": {"band_gap_eV": 3.94, "gap_type": "direct", "valence_top_at": "zone-boundary point k = (0.5, 0.5, 0)", "conduction_bottom_at": "zone-boundary point k = (0.5, 0.5, 0)", "least_direct_gap_eV": 3.94, "band_gap_with_spin_orbit_eV": 3.48, "gap_type_with_spin_orbit": "indirect, but nearly direct", "least_direct_gap_with_spin_orbit_eV": 3.5}, "structure": {"cell": {"a": 8.874, "b": 9.494, "c": 10.401, "alpha": 69.46, "beta": 69.43, "gamma": 78.55}, "sites": [["N", "2i", 0.1137, 0.1395, 0.2051], ["N", "2i", 0.2567, 0.2337, 0.7401], ["H", "2i", 0.0208, 0.6746, 0.888], ["H", "2i", 0.1097, 0.4191, 0.6636], ["H", "2i", 0.1582, 0.5108, 0.0894], ["H", "2i", 0.2568, 0.9672, 0.3038], ["H", "2i", 0.2866, 0.5034, 0.367], ["H", "2i", 0.2942, 0.6061, 0.6233], ["H", "2i", 0.3835, 0.7652, 0.2214], ["H", "2i", 0.4135, 0.5539, 0.1022], ["H", "2i", 0.4173, 0.062, 0.8149], ["H", "2i", 0.4318, 0.348, 0.3986], ["H", "2i", 0.4485, 0.1361, 0.2862], ["H", "2i", 0.4425, 0.6021, 0.8661], ["C", "2i", 0.0857, 0.2886, 0.1478], ["C", "2i", 0.1857, 0.3907, 0.1353], ["C", "2i", 0.2226, 0.3828, 0.6891], ["C", "2i", 0.242, 0.088, 0.2531], ["C", "2i", 0.3208, 0.338, 0.1837], ["C", "2i", 0.3267, 0.4864, 0.6659], ["C", "2i", 0.3476, 0.1828, 0.2437], ["C", "2i", 0.3956, 0.1834, 0.7718], ["C", "2i", 0.4106, 0.4585, 0.3237], ["C", "2i", 0.4325, 0.4421, 0.1757], ["C", "2i", 0.4731, 0.4354, 0.6957], ["C", "2i", 0.5055, 0.2798, 0.7516], ["Bi", "2i", 0.0721, 0.046, 0.7658], ["Br", "2i", 0.029, 0.7432, 0.4505], ["Br", "2i", 0.1912, 0.83, 0.0123], ["Br", "2i", 0.3086, 0.9058, 0.5939]], "relaxed_in": "r²SCAN+rVV10", "starting_structure": "a measured one from the Crystallography Open Database"}, "ground_state": {"method": "r²SCAN+rVV10", "program": "dft", "energy_above_hull_meV_per_atom": 172, "band_gap_eV": 3.25, "band_gap_with_spin_orbit_eV": 2.94, "magnetic_order": "none"}, "run_times": {"this_property": ["HSE06 single point with band energies, 2 runs (60 atoms, 8 k-points): 24 s (bands at 1 k-point) and 31 s (bands at 4 k-points) on 32 vCPUs (AMD EPYC).", "HSE06+SOC single point with band energies (60 atoms, 8 k-points, bands at 1 k-point): 1.7 min on 32 vCPUs (AMD EPYC).", "Together these used 84 vCPU-minutes."]}}